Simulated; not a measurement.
{"formula": "Fe3V5O16", "space_group": "P2", "property": "Bader charges", "method": {"name": "r²SCAN+U (U = 2.5 eV on Fe and 1 eV on V), with Bader's analysis of the density", "program": "our DFT code", "known_error": "In our tests on over 100 crystals, our DFT code's and VASP's mean charges of an element differed by 0.01 e in the median, and by about 0.3 e at most, in perchlorates, where our DFT code's match a calculation with all the electrons."}, "notes": ["Sites are numbered by element in the order of the structure's list, and are given only where an element's atoms differ by 0.05 e or more.", "A Bader charge is not an oxidation state: in a salt it's usually smaller, and in an alloy it also counts how the atoms share the space.", "Our own script averages the atoms' charges, and gives any maximum of the density on a bond between two like atoms of a non-metal or metalloid to those atoms.", "Electrons between the atoms, as in an electride, count as an atom's unless the density has a maximum there.", "The remaining notes are on the crystal's structure and ground state.", "r²SCAN+U can choose the wrong magnetic order, or give one to a crystal that really has none."], "caution": "The crystal's structure or ground state is in some doubt; see the notes after the results.", "structure": {"cell": {"a": 4.483, "b": 10.978, "c": 4.831, "beta": 90.35}, "sites": [["Fe", "1a", 0, 0, 0], ["Fe", "1b", 0, 0.3261, 0.5], ["Fe", "1c", 0.5, 0.7475, 0], ["V", "1a", 0, 0.5004, 0], ["V", "1b", 0, 0.8203, 0.5], ["V", "1c", 0.5, 0.252, 0], ["V", "1d", 0.5, 0.0745, 0.5], ["V", "1d", 0.5, 0.5738, 0.5], ["O", "2e", 0.2127, 0.8547, 0.8145], ["O", "2e", 0.2294, 0.4789, 0.3369], ["O", "2e", 0.2396, 0.3524, 0.8493], ["O", "2e", 0.2455, 0.9753, 0.3448], ["O", "2e", 0.2602, 0.7246, 0.3481], ["O", "2e", 0.2706, 0.5971, 0.8358], ["O", "2e", 0.2807, 0.2209, 0.3137], ["O", "2e", 0.2801, 0.1088, 0.8131]], "relaxed_in": "r²SCAN+U (U = 2.5 eV on Fe and 1 eV on V)", "starting_structure": "a calculated one from the Alexandria database"}, "values": {"mean_charges_e": {"Fe": 1.97, "V": 2.32, "O": -1.1}, "charges_of_unlike_sites_e": {"V1": 2.22, "V2": 2.38, "V3": 2.4, "V4": 2.39, "V5": 2.21, "O1": -1.12, "O2": -1.1, "O3": -1.08, "O4": -1.06, "O5": -1.07, "O6": -1.11, "O7": -1.11, "O8": -1.11}, "mean_basin_volumes_Å3": {"Fe": 7.6, "V": 6.5, "O": 11.4}}, "ground_state": {"method": "r²SCAN+U", "program": "our DFT code", "energy_above_hull_meV_per_atom": 34, "magnetic_order": "ferrimagnetic"}, "notes_on_the_results": {"notes": ["The remaining notes are on the crystal's structure and ground state.", "The crystal comes out as a metal with its U, which suits insulators: a U favours moments, and an order of charges or orbitals that would open a gap can be missed."]}, "run_times": {"this_property": ["Our DFT code, r²SCAN+U single point with Bader charges (24 atoms, 400 k-points, spin-polarised): 2.5 min on 16 vCPUs (AMD EPYC)."]}}